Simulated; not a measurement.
{"material": "AlN with Ca on 4.17% of the cation sites and O on 4.17% of the anion sites, stress-free", "wanted": "its permittivity, stiffness and piezoelectric constants", "series": ["AlN with 2 X on cation sites and 2 O on anion sites, in a cell of 48 formula units, stress-free: the element X changes", "AlN with n Ca on cation sites and n O on anion sites, in a cell of 48 formula units, stress-free: the number n changes", "Wurtzites with 2 Ca on cation sites and 2 O on anion sites, in a cell of 48 formula units, stress-free: the host changes"], "method": "Plane-wave PAW DFT in our DFT code, at 0 K, in a neutral periodic cell of 48 formula units, Al46Ca2N46O2, with a smooth cutoff centred at 570 eV (510 in HSE06). Structures were searched with the learned potential PET-MAD, and relaxed on the forces of r²SCAN+rVV10. The cations are in one fixed quasi-random arrangement. Vacancies and guest anions are on the lowest sites that a search of the stress-free phase found. The cell's a and c are relaxed, and it keeps its hexagonal shape. Values in r²SCAN, PBEsol, LDA and HSE06 are each relaxed again in that functional, on its own lattice. Gaps are between the last filled and the first empty level on four k-points that include Γ, after a search for lower electronic states. Optical permittivities and Born charges are by perturbation theory, on k-points that our DFT code refines. The ions' harmonic response, the stiffness and the Berry phases are by finite differences on the k-point (¼, ¼, ¼), and in HSE06 on those four points.", "definitions": "Permittivities are relative and at fixed strain, stiffnesses are at fixed field, and piezoelectric constants are the proper ones. All are those of one domain, with no part from moving walls, hopping defects or a change of phase. Axis 3 is c, from a cation to the anion that it bonds along c, and the tensors are averaged about it. d33f = e33/C33 and e31f = e31 − e33·C13/C33 are a clamped film's, kt² = e33²/(e33² + ε₀·ε33·C33), and the sound speed is the longitudinal one at open circuit. The effective polar frequency is that at which one vibration with all the Born charges' strength would give the ions' part of the permittivity. The shifts are means along axis 3, for a field or a strain along it, and linearity is tested only there. Coordinations are Hoppe's effective ones.", "known_errors": ["Mean errors of r²SCAN+rVV10 against measurements at room temperature, with marks that were set beforehand: undoped wurtzites' stiffness, 5% on 15 values (mark 10%); undoped wurtzites' piezoelectric constants, 17% on 6 values (mark 20%); undoped wurtzites' static permittivity, 8% on 5 values (mark 15%); AlScN's stiffness, 5% on 14 values (mark 10%) and 8% on 6 changes with doping (mark 50%); AlScN's piezoelectric constants e, 10% on 11 values (mark 20%) and 22% on 2 changes with doping (mark 50%); AlScN's piezoelectric constants d, 13% on 7 values (mark 30%); d33 in wurtzite alloys other than AlScN, 57% on 4 values (mark 30%), which misses; their gain in d33, 37% on 6 changes with doping (mark 50%); AlN alloys' coupling, 36% on 7 values (mark 30%) and 65% on 2 changes with doping (mark 50%), which misses; AlN alloys' sound speed, 6% on 5 values (mark 7%) and 20% on 3 changes with doping (mark 50%); AlN alloys' static permittivity, 19% on 8 values (mark 20%); wurtzites' optical permittivity, 12% on 11 values (mark 10%) and 37% on 5 changes with doping (mark 50%), which misses.", "For AlN and its alloys alone, the sizes were off by these amounts: static permittivity −35 to +15% (9 values); constants e −13 to +24% (14 values); constants d −22 to +28% (9 values); coupling −4 to +94% (7 values); stiffness −16 to +14% (19 values); optical permittivity −6 to −3% (3 values).", "Most alloys' measured values are films' or resonators', and laboratories differ by up to about half, so that error may not all be the method's. Strained films, GaN's piezoelectric constants and hosts other than AlN, GaN and ZnO weren't checked against measurements.", "Against denser k-meshes, in three alloys, the semilocal permittivities, stiffnesses and e33 moved by 0.2% at most, and the shears' e by under 2%.", "In 8 polar cells VASP, along our DFT code's patterns of shifts, differed on average by 12.6% in the ions' part of ε33, 1.2% in e33 and 0.3% in C33.", "In 12 nitride alloys, the standard deviation between two or three quasi-random arrangements was 0 to 8% in e33, 1 to 12% in d33f and 0 to 5% in ε33."], "phases": {"wurtzite": {"static_permittivity_33": {"r²SCAN+rVV10": 9.51, "r²SCAN": 9.54, "PBEsol": 10.2, "LDA": 9.92, "HSE06": 9.51}, "static_permittivity_11": {"r²SCAN+rVV10": 7.88, "r²SCAN": 7.9, "PBEsol": 8.38, "LDA": 8.18, "HSE06": 7.84}, "optical_permittivity_33": {"r²SCAN+rVV10": 4.39, "r²SCAN": 4.37, "PBEsol": 4.78, "LDA": 4.68, "HSE06": 4.3}, "optical_permittivity_11": {"r²SCAN+rVV10": 4.2, "r²SCAN": 4.19, "PBEsol": 4.56, "LDA": 4.47, "HSE06": 4.13}, "e33_C_per_m2": {"r²SCAN+rVV10": 1.6, "r²SCAN": 1.55, "PBEsol": 1.68, "LDA": 1.75, "HSE06": 1.62}, "e31_C_per_m2": {"r²SCAN+rVV10": -0.62, "r²SCAN": -0.6, "PBEsol": -0.65, "LDA": -0.68, "HSE06": -0.62}, "e15_C_per_m2": {"r²SCAN+rVV10": -0.34, "r²SCAN": -0.32, "PBEsol": -0.36, "LDA": -0.38, "HSE06": -0.34}, "d33_pm_per_V": {"r²SCAN+rVV10": 6.2, "r²SCAN": 6.0, "PBEsol": 7.3, "LDA": 7.3, "HSE06": 6.4}, "d31_pm_per_V": {"r²SCAN+rVV10": -2.5, "r²SCAN": -2.4, "PBEsol": -3.0, "LDA": -3.0, "HSE06": -2.6}, "d15_pm_per_V": {"r²SCAN+rVV10": -3.0, "r²SCAN": -2.8, "PBEsol": -3.5, "LDA": -3.5, "HSE06": -3.0}, "d33f_pm_per_V": {"r²SCAN+rVV10": 4.6, "r²SCAN": 4.47, "PBEsol": 5.26, "LDA": 5.23, "HSE06": 4.69}, "e31f_C_per_m2": {"r²SCAN+rVV10": -1.13, "r²SCAN": -1.08, "PBEsol": -1.23, "LDA": -1.29, "HSE06": -1.15}, "thickness_coupling_kt2_percent": {"r²SCAN+rVV10": 8.0, "r²SCAN": 7.6, "PBEsol": 8.9, "LDA": 9.4, "HSE06": 8.3}, "C33_GPa": {"r²SCAN+rVV10": 348, "r²SCAN": 348, "PBEsol": 319, "LDA": 334, "HSE06": 345}, "C11_GPa": {"r²SCAN+rVV10": 379, "r²SCAN": 378, "PBEsol": 352, "LDA": 369, "HSE06": 379}, "C12_GPa": {"r²SCAN+rVV10": 140, "r²SCAN": 137, "PBEsol": 136, "LDA": 144, "HSE06": 140}, "C13_GPa": {"r²SCAN+rVV10": 110, "r²SCAN": 108, "PBEsol": 109, "LDA": 116, "HSE06": 112}, "C44_GPa": {"r²SCAN+rVV10": 114, "r²SCAN": 114, "PBEsol": 103, "LDA": 108, "HSE06": 114}, "sound_speed_along_c_km_per_s": {"r²SCAN+rVV10": 10.76, "r²SCAN": 10.75, "PBEsol": 10.4, "LDA": 10.54, "HSE06": 10.73}, "gap_eV": {"r²SCAN+rVV10": 4.32, "r²SCAN": 4.34, "PBEsol": 3.62, "LDA": 3.89, "HSE06": 5.12}, "lattice_constants_A": {"r²SCAN+rVV10": [3.129, 4.991], "r²SCAN": [3.133, 4.998], "PBEsol": [3.138, 4.999], "LDA": [3.114, 4.958], "HSE06": [3.131, 4.987]}, "what_explains_them_in_r²SCAN+rVV10": {"c_over_a": 1.595, "mean_u": 0.3831, "least_and_most_buckling_of_a_column_A": [0.38, 0.64], "volume_per_cation_site_A3": 21.16, "density_g_per_cm3": 3.265, "by_element": {"Al": {"coordination": 4.0, "bond_A": 1.89, "bader_charge_e": 2.5, "born_charge_11_33_e": [2.53, 2.69], "shift_against_N_pm_per_MV_per_cm": 0.22, "shift_against_N_pm_per_percent_of_strain": 0.95}, "Ca": {"coordination": 4.0, "bond_A": 2.212, "bader_charge_e": 1.44, "born_charge_11_33_e": [2.24, 2.37], "shift_against_N_pm_per_MV_per_cm": 0.27, "shift_against_N_pm_per_percent_of_strain": 2.58}, "N": {"coordination": 3.9, "bond_A": 1.892, "bader_charge_e": -2.49, "born_charge_11_33_e": [-2.54, -2.68]}, "O": {"coordination": 3.4, "bond_A": 1.897, "bader_charge_e": -1.74, "born_charge_11_33_e": [-2.18, -2.46], "shift_against_N_pm_per_MV_per_cm": 0.01, "shift_against_N_pm_per_percent_of_strain": 0.37}}, "largest_shear_stress_that_the_held_shape_leaves_GPa": 0.5, "vacancies'_and_guest_anions'_sites": [{"what": "O", "bonded_sites": ["Al", "Al", "Al", "Ca"], "nearest_dopant_A": 1.9}, {"what": "O", "bonded_sites": ["Al", "Al", "Al", "Ca"], "nearest_dopant_A": 1.9}], "effective_polar_frequency_11_33_per_cm": [659, 591], "ions'_part_of_the_permittivity_33": {"linear": 5.13, "between fields of ±1 MV/cm": 5.12}, "with_the_ions_clamped": {"e33_C_per_m2": -0.42, "C33_GPa": 447}, "ions'_part_of_e33_C_per_m2": {"linear": 2.02, "between strains of ±0.5%": 2.02}}}}, "changes": {"from": "AlN, stress-free", "the wurtzite phase's static permittivity along c": {"r²SCAN+rVV10": 0.36, "r²SCAN": 0.37, "PBEsol": 0.41, "LDA": 0.39, "HSE06": 0.36, "methods_agree_on_the_sign": "yes"}, "the wurtzite phase's e33, in C/m²": {"r²SCAN+rVV10": 0.09, "r²SCAN": 0.09, "PBEsol": 0.09, "LDA": 0.11, "HSE06": 0.09, "methods_agree_on_the_sign": "yes"}, "the wurtzite phase's d33 with its plane clamped, in pm/V": {"r²SCAN+rVV10": 0.68, "r²SCAN": 0.66, "PBEsol": 0.78, "LDA": 0.8, "HSE06": 0.67, "methods_agree_on_the_sign": "yes"}, "the wurtzite phase's thickness coupling kt², in %": {"r²SCAN+rVV10": 1.2, "r²SCAN": 1.2, "PBEsol": 1.3, "LDA": 1.5, "HSE06": 1.2, "methods_agree_on_the_sign": "yes"}, "the wurtzite phase's C33, in GPa": {"r²SCAN+rVV10": -36, "r²SCAN": -36, "PBEsol": -35, "LDA": -37, "HSE06": -36, "methods_agree_on_the_sign": "yes"}}, "r²SCAN+rVV10_structure_of_the_wurtzite_phase": {"cell_A": [[9.388, 0.0, 0.0], [0.0, 10.841, 0.0], [0.0, 0.0, 9.981]], "fractional_positions": {"Al": "0.9982 0.0020 0.0011; 0.1659 0.2523 0.9999; 0.0031 0.1687 0.2504; 0.1667 0.4190 0.2505; 0.9933 0.0002 0.5005; 0.1686 0.2567 0.5003; 0.0024 0.1669 0.7491; 0.1673 0.4179 0.7499; 0.9999 0.4996 0.0002; 0.1644 0.7475 0.0014; 0.9992 0.6668 0.2495; 0.1596 0.9141 0.2391; 0.9977 0.4991 0.5001; 0.1616 0.7421 0.4995; 0.0009 0.6660 0.7506; 0.1672 0.9166 0.7583; 0.3319 0.0023 0.9993; 0.5012 0.2507 0.0007; 0.3314 0.1734 0.2491; 0.5029 0.4115 0.2503; 0.5010 0.2541 0.4994; 0.3337 0.1680 0.7550; 0.4995 0.4156 0.7508; 0.3341 0.4993 0.9998; 0.4954 0.7513 0.9891; 0.3261 0.6664 0.2500; 0.4995 0.9218 0.2454; 0.3357 0.5005 0.4988; 0.5068 0.7469 0.5088; 0.3321 0.6666 0.7499; 0.5003 0.9191 0.7568; 0.6691 0.0019 0.9995; 0.8346 0.2492 0.0003; 0.6673 0.1661 0.2495; 0.8338 0.4116 0.2491; 0.6691 0.9962 0.4974; 0.8344 0.2474 0.4997; 0.6669 0.1666 0.7487; 0.8358 0.4140 0.7513; 0.6678 0.4946 0.9985; 0.8378 0.7531 0.9980; 0.8371 0.9193 0.2498; 0.6705 0.4967 0.5076; 0.8338 0.7494 0.5067; 0.6684 0.6653 0.7492; 0.8342 0.9181 0.7499", "Ca": "0.3308 0.9973 0.4930; 0.6608 0.6700 0.2481", "N": "0.0009 0.0051 0.1912; 0.1651 0.2544 0.1893; 0.0048 0.1648 0.4420; 0.1655 0.4227 0.4409; 0.0039 0.9992 0.6893; 0.1679 0.2517 0.6918; 0.0014 0.1667 0.9396; 0.1672 0.4182 0.9408; 0.9995 0.5002 0.1912; 0.1664 0.7478 0.1916; 0.9970 0.6643 0.4414; 0.0003 0.5001 0.6907; 0.1669 0.7521 0.6884; 0.0013 0.6651 0.9392; 0.1639 0.9148 0.9490; 0.3282 0.0019 0.1988; 0.5005 0.2464 0.1896; 0.3336 0.1915 0.4331; 0.5041 0.4206 0.4419; 0.3326 0.0004 0.7171; 0.5001 0.2496 0.6912; 0.3329 0.1696 0.9462; 0.4979 0.4161 0.9397; 0.3369 0.5019 0.1919; 0.3354 0.6707 0.4399; 0.5250 0.8984 0.4263; 0.3340 0.5012 0.6897; 0.4986 0.7519 0.6998; 0.3304 0.6658 0.9401; 0.5016 0.9186 0.9476; 0.6682 0.9993 0.1887; 0.8363 0.2453 0.1914; 0.6667 0.1647 0.4410; 0.8346 0.4129 0.4416; 0.6661 0.9993 0.6899; 0.8350 0.2479 0.6901; 0.6674 0.1675 0.9399; 0.8368 0.4145 0.9400; 0.6681 0.4765 0.1826; 0.8561 0.7632 0.1823; 0.6711 0.6616 0.4719; 0.8358 0.9153 0.4417; 0.6684 0.4959 0.6988; 0.8366 0.7516 0.6975; 0.6659 0.6670 0.9479; 0.8340 0.9200 0.9385", "O": "0.1367 0.9001 0.4276; 0.4674 0.7641 0.1743"}}, "run_times": ["one phase's search with PET-MAD, and its r²SCAN+rVV10 relaxations in our DFT code, 2 runs (96 atoms): 649 to 1,367 s each on 8 vCPUs (Intel Xeon).", "r²SCAN+rVV10 relaxations and responses to fields and strains, for 1 phase, in our DFT code (96 atoms): 1,188 s on 16 vCPUs (Intel Xeon).", "the phases relaxed again in r²SCAN, in our DFT code, with steps from PET-MAD (96 atoms): 118 s on 8 vCPUs (Intel Xeon).", "r²SCAN relaxations and responses to fields and strains, for 1 phase, in our DFT code (96 atoms): 299 s on 16 vCPUs (AMD EPYC).", "the phases relaxed again in PBEsol, in our DFT code, with steps from PET-MAD (96 atoms): 124 s on 8 vCPUs (Intel Xeon).", "PBEsol relaxations and responses to fields and strains, for 1 phase, in our DFT code (96 atoms): 1,562 s on 16 vCPUs (Intel Xeon).", "the phases relaxed again in LDA, in our DFT code, with steps from PET-MAD (96 atoms): 210 s on 8 vCPUs (Intel Xeon).", "LDA relaxations and responses to fields and strains, for 1 phase, in our DFT code (96 atoms): 646 s on 16 vCPUs (Intel Xeon).", "HSE06 relaxations and responses to fields and strains, for 1 phase, in our DFT code (96 atoms): 8,945 s on 16 vCPUs (Intel Xeon)."]}